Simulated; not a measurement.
{"subject": "Diffusion of one Pb adatom on Ni(111)", "series": ["Adatoms on Ni(111), in which the adatom changes", "Pb adatoms on metals' close-packed faces, in which the substrate's metal changes"], "substrate": "The cell has Ni₆₄ and one adatom, in 10.05 × 10.05 Å at 60°, and is 22.0 Å high. It was cut from the fcc crystal (a = 3.554 Å in RPBE), with close-packed rows along x, and its lowest 32 atoms are held. In RPBE the slab's moments of over 0.3 μB are all parallel. The clean slab was relaxed in each semilocal method, also from one random shake, which found nothing lower by over 0.02 eV. No other reconstruction was tried, whatever the real face does.", "method": {"RPBE": "Plane-wave PAW in the DFT code, with a cutoff of 420 eV (the middle of a smooth one), 3 × 3 k-points centred on Γ, Gaussian smearing of 0.15 eV extrapolated to zero, and a dipole correction. Spin is collinear, with a free moment. Each site and saddle is converged to 0.03 eV/Å on DFT's own forces, and each saddle's DFT curvature along its path is negative or nearly zero, unless a doubt says otherwise. Forces had an SCF tolerance of 1e-6 eV an atom, which is looser than the default. Each energy had the default, and the program's search for lower electronic states. In a magnetic slab that search keeps the order of the slab's moments.", "r²SCAN+rVV10": "Converged in the same way at its own lattice constant (-2.5%), with a cutoff of 510 eV. Its points began at RPBE's, and it had no search of its own for other sites or paths.", "search": "The learned potential PET-OMat-S v1.0.0, corrected to this case's 11 RPBE points, proposed the structures. From 6 unlike places it found 2 sites and traced 1 path between sites, and 4 exchanges with one surface atom, of which DFT followed the lowest if it came within about 0.6 eV of the hops. Every energy here is DFT's, but which sites a saddle joins, and the stability of each point in other directions, rest on that corrected potential. An exchange that DFT didn't follow can still end far below the adatom's lowest site.", "left_out": "The energies have no zero-point or thermal part, and no spin–orbit coupling. The cell is neutral, and the surface has no defects but those named."}, "known_errors": ["Against 87 measured barriers on flat faces, mostly of metals, r²SCAN+rVV10's median error is 26% (0.08 eV), more often too high than too low, which misses our mark of 20%. Between cases that share an adatom or a substrate and differ by over 0.1 eV, it has the right order in 169 of 186 pairs, with a mean error of 47% of the mean difference. The measurements have errors too, and those of different laboratories sometimes differ severalfold. On the 67 that all three have, the median errors are 25% in r²SCAN+rVV10, 26% in PBEsol and 19% in RPBE.", "Against 26 measured adsorption energies of metal atoms, nearly all on metals, r²SCAN+rVV10's median error is 26% (0.53 eV; always guessing the measured median gives 15%), and it binds too strongly in 21. That misses our mark of 10%.", "A harder search from other starts, begun on another potential, was made for 24 random cases of this sort. It changed none of 31 barriers by over 0.03 eV, and 2 more had a value in only one of the searches. Rearranged structures are only met by chance, and it met one over 0.1 eV below the usual search's lowest in 1 of those cases. In one its lowest site was 1.6 eV (20%) higher.", "In 15 random cases on flat metals, two more layers with a finer k-mesh and more vacuum changed barriers by a mean of 0.01 eV (2% of their mean size) and at most 0.03 eV, and adsorption energies by a mean of 0.04 eV (1% or less of their mean size) and at most 0.14 eV. In 1 case the larger cell gave no barrier. In one more the two cells' lowest sites were unlike structures, 2.8 eV apart.", "In 11 random cases on flat metals, a wider cell changed barriers by a mean of 0.01 eV (3% of their mean size) and at most 0.07 eV, and adsorption energies by a mean of 0.04 eV (1% of their mean size) and at most 0.11 eV. In one more the two cells' lowest sites were unlike structures, 1.1 eV apart."], "meanings": "An adsorption energy is from the clean slab and the free atom, and is negative where the atom binds. A barrier for hopping is the highest saddle on the lowest route that was found from the adatom's lowest site to a copy of it, less that site's energy. A structure counts as rearranged, and not as a site, if an atom of the slab has left its place, or if the adatom lies over 2 Å below where it would touch the slab from above (by covalent radii).", "energies_eV": {"barrier for hopping, in the easiest direction": {"RPBE": 0.04, "r²SCAN+rVV10": 0.056}, "adsorption energy": {"RPBE": -3.418, "r²SCAN+rVV10": -4.134}}, "rates_per_second": {"about": "At 25, 100, 250 and 400 °C, for crossing one copy of that saddle from the site that its barrier counts from, by transition-state theory with no tunnelling or recrossing. Every method takes RPBE's prefactors, which treat the adatom alone, on a held slab, as a quantum harmonic oscillator. The prefactors haven't been checked against measurements, and an error of 0.1 eV in a barrier changes a rate 49-fold at 25 °C and 5.6-fold at 400 °C.", "hopping, in the easiest direction": {"prefactor": "6.9e11, 6.9e11, 6.9e11, 6.9e11 (from vibrations of 0.9, 1.0 and 3.1 THz at the site, and 1.3 and 3.1 THz across the saddle)", "RPBE": "1.5e11, 2.0e11, 2.8e11, 3.5e11", "r²SCAN+rVV10": "7.8e10, 1.2e11, 2.0e11, 2.6e11"}}, "routes_in_RPBE": {"barrier for hopping, in the easiest direction": "Routes of this height span the whole plane. On the corrected potential one of them has 2 moves, of 1.4 and 1.4 Å, and advances by (1.2, -2.2) Å."}, "sites_and_saddles_in_RPBE": {"lowest site": {"place": "an fcc hollow (above no atom of the second layer)", "nearest_neighbours_A": "3 Ni at 2.67", "height_over_the_clean_slab's_outermost_atom_A": 2.24, "most_displaced_atom_of_the_slab": "Ni, by 0.02 Å", "adatom's_Bader_charge_e": 0.45, "adatom's_Hirshfeld_moment_muB_along_the_top_layer's": -0.12, "change_in_the_work_function_eV": -0.57, "atoms_around_the_adatom_A": "Pb 0.00 0.00 0.00; Ni -1.27 -0.73 -2.23; Ni 1.28 -0.73 -2.23; Ni 0.00 1.47 -2.23; Ni 0.00 -2.90 -2.21; Ni -2.51 1.45 -2.21; Ni 2.52 1.45 -2.21"}, "saddle of the hop": {"energy_over_the_lowest_site_eV": 0.04, "place": "a bridge", "nearest_neighbours_A": "1 Ni at 2.60, 1 Ni at 2.61, 1 Ni at 3.06, 1 Ni at 3.09", "height_over_the_clean_slab's_outermost_atom_A": 2.23, "most_displaced_atom_of_the_slab": "Ni, by 0.05 Å", "adatom's_Bader_charge_e": 0.45, "adatom's_Hirshfeld_moment_muB_along_the_top_layer's": -0.12, "change_in_the_work_function_eV": -0.58, "adatom's_rough_share_of_the_motion_along_the_path": 0.99, "atoms_around_the_adatom_A": "Pb 0.00 0.00 0.00; Ni -0.62 -1.13 -2.26; Ni 0.68 1.12 -2.26; Ni -1.85 1.08 -2.18; Ni 1.90 -1.09 -2.19; Ni -3.12 -1.10 -2.23; Ni -0.60 3.27 -2.23; Ni 0.66 -3.28 -2.22; Ni 3.18 1.08 -2.22"}, "other site 1": {"energy_over_the_lowest_site_eV": 0.007, "place": "an hcp hollow (above an atom of the second layer)", "nearest_neighbours_A": "3 Ni at 2.67", "height_over_the_clean_slab's_outermost_atom_A": 2.23, "most_displaced_atom_of_the_slab": "Ni, by 0.03 Å", "adatom's_Bader_charge_e": 0.45, "adatom's_Hirshfeld_moment_muB_along_the_top_layer's": -0.13, "change_in_the_work_function_eV": -0.57, "atoms_around_the_adatom_A": "Pb 0.00 0.00 0.00; Ni 0.00 -1.48 -2.23; Ni -1.28 0.74 -2.23; Ni 1.28 0.74 -2.23; Ni -2.51 -1.45 -2.22; Ni 2.51 -1.45 -2.22; Ni 0.00 2.90 -2.22"}}, "clean_surface": {"work_function_eV": {"RPBE": 4.86, "r²SCAN+rVV10": 4.98}, "top_layer's_d_band_centre_from_the_Fermi_level_eV": {"RPBE": {"Ni": -1.41}}, "largest_Hirshfeld_moment_of_an_atom_muB": {"RPBE": 0.71, "r²SCAN+rVV10": 0.84}}, "free_atom": {"moment_muB": {"RPBE": 2.0, "r²SCAN+rVV10": 2.0}}, "run_times": ["r²SCAN+rVV10 relaxation of a bulk metal in the DFT code (1 atoms): 9 s on 8 vCPUs (AMD EPYC).", "r²SCAN+rVV10 relaxation of a clean slab (64 atoms): 390 s on 16 vCPUs (AMD EPYC).", "RPBE relaxation of a bulk metal in the DFT code (1 atoms): 8 s on 8 vCPUs (AMD EPYC).", "RPBE relaxation of a clean slab, 2 runs (64 atoms): 31 to 157 s each on 16 vCPUs (AMD EPYC).", "search for sites and paths on the learned potential PET-OMat-S v1.0.0 (65 atoms): 110 s on 8 vCPUs (Intel Xeon).", "RPBE single points that steer the search in the DFT code, 3 runs (65 atoms): 11 to 18 s each on one H100.", "search for sites and paths on the learned potential PET-OMat-S v1.0.0, corrected to the DFT points so far, 2 runs (65 atoms): 82 to 159 s each on 8 vCPUs (AMD EPYC).", "RPBE points that settle a minimum, and its search for lower states, in the DFT code, 2 runs (65 atoms): 27 to 49 s each on one H100.", "RPBE points that settle a saddle, and its search for lower states, in the DFT code (65 atoms): 30 s on one H100.", "RPBE single point of a clean slab, with the search for lower states, in the DFT code (64 atoms): 146 s on 16 vCPUs (AMD EPYC).", "RPBE states of a free atom in the DFT code (1 atoms): 34 s on 8 vCPUs (AMD EPYC).", "RPBE single points for the adatom's vibrations in the DFT code, 2 runs (65 atoms): 24 to 27 s each on one H100.", "r²SCAN+rVV10 single point of a clean slab, with the search for lower states, in the DFT code (64 atoms): 299 s on 16 vCPUs (AMD EPYC).", "r²SCAN+rVV10 states of a free atom in the DFT code (1 atoms): 174 s on 8 vCPUs (AMD EPYC).", "r²SCAN+rVV10 points that settle a minimum, and its search for lower states, in the DFT code, 2 runs (65 atoms): 37 to 43 s each on one H100.", "r²SCAN+rVV10 points that settle a saddle, and its search for lower states, in the DFT code (65 atoms): 46 s on one H100."]}